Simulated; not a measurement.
{"formula": "PbMoO4", "space_group": "I4_1/a", "property": "the elastic constants, and the bulk, shear and Young's moduli, in a hybrid", "method": {"name": "small strains in a hybrid, starting from the crystal as relaxed in r²SCANh", "program": "dft", "run_in": "r²SCANh", "as_run": ["The DFT code strained the relaxed crystal in r²SCANh. Its stresses are corrected for a coarse k-mesh by runs of r²SCAN."], "in_general": "The crystal is strained slightly along each independent direction, in the hybrid that relaxed it and its own magnetic order. Each cell's atoms are relaxed on a coarse k-mesh, and r²SCAN's change of stress on a fine one corrects for that, except in a magnetic or correlated insulator, or where a strain nearly closes r²SCAN's gap. The moduli are Hill's means at 0 K. The DFT code relaxes the crystal and each strained cell's atoms, and gives the stresses. Our own scripts combine them and fit the constants."}, "notes": ["The DFT code strained the relaxed crystal in r²SCANh. Its stresses are corrected for a coarse k-mesh by runs of r²SCAN."], "values": {"bulk_modulus_in_GPa": 77, "shear_modulus_in_GPa": 26, "Young's_modulus_in_GPa": 71}, "structure": {"origin_choice": 2, "cell": {"a": 5.447, "c": 12.047}, "sites": [["Pb", "4a", 0, 0.25, 0.125], ["Mo", "4b", 0, 0.25, 0.625], ["O", "16f", 0.1376, 0.017, 0.706]], "relaxed_in": "r²SCANh", "starting_structure": "a measured one from the Crystallography Open Database"}, "notes_on_the_results": {"notes": ["Elastic constants in GPa (atoms relaxed under strains of about 1%, x along a and y in the plane of a and b): C₁₁ = 114, C₁₂ = 72.4, C₁₃ = 55.5, C₃₃ = 101, C₄₄ = 27.3, C₆₆ = 39.7, C₁₆ = −14.6.", "A polycrystal, by Hill's mean: bulk modulus 76.7 GPa, shear modulus 26.3 GPa, Young's modulus 70.7 GPa, Poisson's ratio 0.35.", "Held at the hybrid's lattice and not its own, and with its atoms relaxed, r²SCAN gives a bulk modulus of 77.0 GPa and a shear modulus of 26.7 GPa."]}, "run_times": {"this_calculation": ["r²SCAN relaxation in a fixed cell for the elastic constants, 5 runs (12 atoms, 128 k-points): from 8 s (5 steps) to 36 s (6 steps) on 16 vCPUs (AMD EPYC), summing to 2.0 min.", "r²SCANh relaxation in a fixed cell for the elastic constants, 4 runs (12 atoms, 16 k-points): from 1.7 min (4 steps) to 5.5 min (8 steps) on 16 vCPUs, summing to 12 min.", "r²SCAN single point for the elastic constants, 8 runs (12 atoms): from 4 s (16 k-points) to 17 s (128 k-points) on 4 vCPUs (Intel Xeon), summing to 76 s.", "Together these used 3.8 vCPU-hours."]}}